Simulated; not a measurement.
{"fragment": "cyclo[CH2CH2CH2CH2CHCH]", "formula": "C6H10", "face": "C54-TiSi₂(111)", "about": "Part of a network of reactions for the thermal atomic layer deposition of TiSi2 on itself. The slab was cut from the crystal at rev-vdW-DF2's lattice (a = 4.805, b = 8.267, c = 8.541 Å), and is 6.9 Å thick, with its lowest 42% of atoms held and Si outermost. In rev-vdW-DF2 it had the lowest surface energy of 26 endings of 9 low-index faces that aren't polar, each in its smallest cell, at chemical potentials midway between those of the film's equilibria with its two neighbouring solids. In rev-vdW-DF2's tests of this slab with Cl, CO and an adatom, a finer k-mesh than the energies' moved an energy of adsorption by up to 0.01 eV (1.1%), a wider cell (where the site was the same) by 0.006 eV (0.5%), and more held layers by 0.04 eV (3.5%), where the percentages are of those energies' mean size. The film is taken to be this form of the crystal, though it may grow in another, or be amorphous.", "method": "Plane-wave PAW DFT. rev-vdW-DF2 made the structures and vibrations, from starts that learned potentials proposed, and r²SCAN+rVV10, optB88-vdW and RPBE are single points on those structures. optB88-vdW is close kin to rev-vdW-DF2, so their agreement shows little, and RPBE has no dispersion, so it binds large fragments too weakly. A star marks what is adsorbed. Each fragment is alone in its cell on a clean face, where a film that grows is crowded and rough. Energies are electronic, with no zero-point energy unless they say so. The slab is Ti24Si48, with its lowest 30 atoms held, in a cell of 1.36 nm² by 25 Å, with a dipole correction. Its k-mesh is 2×2 shifted for structures and 3×3 for energies, which are extrapolated from a Gaussian smearing of 0.2 eV. Each energy had a search for lower electronic states. rev-vdW-DF2's also tested for a magnet, and the other methods have spin only where it found one. Free molecules and solids were relaxed in rev-vdW-DF2 too, in cells and meshes of their own, and each method has one cutoff for them and the slab. Atoms count as bonded within 1.22 times the sum of their covalent radii plus 0.1 Å, and hollows of different stacking aren't told apart. Wavenumbers are with the slab held still, so by the reduced mass the stretch of a bond to one of its atoms is too low, by up to about half where that atom is much the lighter.", "search": "The learned potential PET-MAD relaxed 112 starts, which were made by docking it at random sites. It then tried 96 changes to the lowest. Another learned potential relaxed 144 more starts. DFT relaxed 5 of the proposed structures.", "known_errors": ["Against 9 binding energies of H, O and small molecules on Ru, Rh and Ir, derived from measurements, the mean absolute error was 0.33 eV (29% of the mean size) in rev-vdW-DF2, 0.49 (43%) in r²SCAN+rVV10, 0.33 (29%) in optB88-vdW and 0.29 (25%) in RPBE. In rev-vdW-DF2, all of them were too strong. RPBE's error is mostly that of NH₃ and two alkanes, which it binds too weakly or not at all. In rev-vdW-DF2, 7 differences between them of over 0.2 eV (0.61 on average) were 25% off, and 100% had the right sign. So rev-vdW-DF2 missed our pass mark (0.2 eV and 25%, with differences under 50% off and 85% right in sign). Trends between faces are barely tested. No measured case had a halogen, a precursor or a large ligand, or was on Mo or a compound.", "A random 75 early fragments were searched again, about three times as hard and from another seed. In rev-vdW-DF2 that found a state over 0.1 eV lower (3% of a mean formation energy) in 6 of them, by at most 0.8 eV. The larger ones among them had had about 50 to 65 starts on PET-MAD, where later ones have 112."], "adsorption_energy_eV": {"reaction": "cyclo[CH2CH2CH2CH2CHCH](g) → cyclo[CH2CH2CH2CH2CHCH]*", "rev-vdW-DF2": -0.84, "r²SCAN+rVV10": -0.91, "optB88-vdW": -0.86, "RPBE": 0.23, "range": "1.14 eV, 161% of their mean size (0.07 eV without RPBE)", "signs": "differ, but only by RPBE's"}, "formation_energy_eV": {"reaction": "6 CH4(g) → cyclo[CH2CH2CH2CH2CHCH]* + 7 H2(g)", "rev-vdW-DF2": 4.39, "r²SCAN+rVV10": 5.0, "optB88-vdW": 4.36, "RPBE": 6.25, "range": "1.89 eV, 38% of their mean size (0.64 eV without RPBE)", "signs": "agree"}, "desorption": {"about": "Whole, by detailed balance with an ideal gas, assuming that every collision sticks with no barrier, on 15 sites a nm². It may react sooner. The adsorbate's atoms vibrate harmonically on a rigid slab, with imaginary modes and those under 50 cm⁻¹ raised to that, which understates the entropy of what is loosely bound.", "°C": [200, 300, 400], "rev-vdW-DF2_zero_point_change_on_adsorbing_eV": 0.02, "free_energy_of_adsorption_at_10_Pa_eV": {"rev-vdW-DF2": [0.53, 0.8, 1.08], "r²SCAN+rVV10": [0.45, 0.73, 1.01], "optB88-vdW": [0.51, 0.79, 1.06]}, "log10_rate_constant_per_s": {"rev-vdW-DF2": [9.5, 11.0, 12.0], "r²SCAN+rVV10": [8.8, 10.3, 11.4], "optB88-vdW": [9.4, 10.8, 11.8], "range": [0.7, 0.7, 0.6]}, "unbound_at_this_structure_or_too_weakly_bound_for_a_rate_in": ["RPBE"]}, "in_rev-vdW-DF2": {"bonded": "C to 1 Si; C to 1 Si and 1 Ti; H to 1 Ti", "bonds_to_the_slab_Å": {"C1–Si(s)": [1.97], "C3–Si(s)": [1.95], "C3–Ti(s)": [2.6], "H4–Ti(s)": [2.1]}, "own_bonds_Å": {"C1–C3": 1.54, "C3–C5": 1.54, "C5–C8": 1.53, "C8–C11": 1.53, "C1–C14": 1.53, "C11–C14": 1.53}, "bader_charge_e": -1.19, "bader_charges_e": {"C1": -0.56, "C3": -0.67, "C5": 0.05, "C8": 0.05, "C11": 0.05, "C14": 0.04}, "work_function_eV": {"clean": 4.68, "with_it": 4.21}, "d_band_centre_of_the_bonded_atoms_when_clean_eV": 1.13, "largest_move_of_a_slab_atom_Å": 0.46, "wavenumbers_cm-1": "46 94 97 177 226 249 297 314 429 468 578 642 780 820 852 861 906 935 1000 1014 1016 1043 1058 1089 1157 1166 1230 1244 1268 1301 1306 1317 1329 1356 1418 1422 1433 1441 2587 2868 2893 2906 2915 2917 2948 2959 2966 2968", "poses_and_their_eV_above_it_on_the_structures_mesh": [["C to 1 Si; C to 1 Si and 1 Ti; H to 1 Ti", 0.0], ["C to 1 Si and 1 Ti; H to 1 Ti; C to 1 Si", 0.0], ["C to 1 Si; C to 1 Si and 1 Ti; H to 1 Ti", 0.07], ["no bond to the slab", 0.28], ["C to 1 Si and 1 Ti; H to 1 Ti; C to 1 Si", 0.34]], "structure_Å": "C1 0.00 0.00 1.54; H2 -0.09 -1.05 1.89; C3 -1.42 0.57 1.36; H4 -1.31 1.66 1.06; C5 -2.19 0.69 2.69; H6 -3.18 1.16 2.52; H7 -2.38 -0.32 3.09; C8 -1.38 1.50 3.71; H9 -1.28 2.54 3.35; H10 -1.92 1.55 4.67; C11 0.02 0.91 3.91; H12 0.59 1.51 4.62; H13 -0.08 -0.10 4.35; C14 0.78 0.80 2.58; H15 0.98 1.82 2.19; H16 1.77 0.34 2.74; Si(s) 0.83 -0.19 -0.24; Ti(s) -0.97 1.52 -1.01; Si(s) -2.41 -0.46 0.04"}, "run_times": ["a search for a fragment's poses with the learned potential PET-MAD (88 atoms): 461 s on 16 vCPUs (AMD EPYC).", "relaxations with a learned potential, and not DFT (88 atoms): 43 s on one shared H100.", "rev-vdW-DF2 relaxation of a slab, 6 runs (72 to 88 atoms): 25 to 233 s each on 16 vCPUs (AMD EPYC).", "rev-vdW-DF2 single point on a slab, with a search for lower electronic states, 3 runs (72 to 88 atoms): 14 to 272 s each on 16 vCPUs (AMD EPYC).", "r²SCAN+rVV10 single point on a slab, with a search for lower electronic states, 2 runs (72 to 88 atoms): 85 to 113 s each on 16 vCPUs (AMD EPYC).", "optB88-vdW single point on a slab, with a search for lower electronic states, 2 runs (72 to 88 atoms): 27 to 33 s each on 16 vCPUs (AMD EPYC).", "RPBE single point on a slab, with a search for lower electronic states, 2 runs (72 to 88 atoms): 19 to 23 s each on 16 vCPUs (AMD EPYC).", "rev-vdW-DF2 force constants of an adsorbate by finite differences in the DFT code, 3 runs (88 atoms): 303 to 352 s each on 16 vCPUs (AMD EPYC)."]}